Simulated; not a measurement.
{"formula": "CuCrP2S6", "space_group": "P2_1/c", "property": "surface energy and band edges", "of": {"face": "(0 0 1)", "termination": "6 S, with Cu at 0.17 Å beneath it as cut"}, "method": {"name": "r²SCAN+rVV10 on a slab, with HSE06 for the band edges that are marked so", "program": "dft", "known_error": "Magnets with a gap are untested, and on ten faces of other crystals ionisation energies were on average 0.8 eV too low in r²SCAN and 0.4 eV off in HSE06, and up to 1.7 and 1.1 too low."}, "notes": ["The slab was started in the crystal's magnetic order, and no other was tried at the face.", "Layers, chains or molecules can stay where the learned potential left them, with forces under the limit, so the outer atoms' moves are unsure.", "The moments are sizes, for each element's outermost atoms, however deep those lie. Each is within a sphere whose radius is about 0.4 of its atom's shortest bond, so a change in that bond at the face changes the value by that alone.", "The cut breaks no bond between nearest neighbours.", "The slab's atoms weren't shaken in DFT, so any distortion that orders the orbitals at the face may have been missed. In our tests with a U on six faces whose ions have a choice of orbitals, shaking lowered two surface energies, by 12 and 23%.", "The slab is bare and stoichiometric. A learned potential (PET-OMat) chose its cut and starting positions, from which r²SCAN+rVV10 relaxed it, with its middle held. A reconstruction may have been missed.", "The remaining notes are on the crystal's structure and ground state.", "A measured crystal that otherwise matches it is reported with a distortion to a lower symmetry, which the calculated one lacks.", "Without a U, the gap in r²SCAN+rVV10 of a compound with moments on an open d shell can be several times too narrow.", "r²SCAN+rVV10 can choose the wrong magnetic order, or give one to a crystal that really has none."], "caution": "The crystal's structure or ground state is in some doubt; see the notes after the results.", "values": {"surface_energy_J_per_m2": 0.16, "cleavage_energy_meV_per_A2": 19.7, "ionisation_energy_eV": 6.22, "electron_affinity_eV": 4.75, "ionisation_energy_hse06_eV": 6.73, "electron_affinity_hse06_eV": 4.42, "gap_at_face_eV": 1.47, "tensile_surface_stress_averaged_over_directions_N_per_m": 0.1, "outer_atoms_move_out_from_slab_middle_A": {"S": 0.01}, "moment_within_spheres_of_topmost_atoms_μB": {"Cr": 2.77}, "their_moment_within_spheres_in_the_crystal_μB": {"Cr": 2.76}}, "structure": {"cell": {"a": 5.936, "b": 10.295, "c": 13.448, "beta": 106.64}, "sites": [["Cu", "4e", 0.1789, 0.2482, 0.1393], ["Cr", "4e", 0.2514, 0.5851, 0.7492], ["P", "4e", 0.2057, 0.5858, 0.1677], ["P", "4e", 0.3115, 0.5786, 0.3359], ["S", "4e", 0.0034, 0.5604, 0.3777], ["S", "4e", 0.0225, 0.5711, 0.8745], ["S", "4e", 0.0228, 0.7477, 0.6298], ["S", "4e", 0.4667, 0.7418, 0.8802], ["S", "4e", 0.4856, 0.5807, 0.6267], ["S", "4e", 0.4903, 0.0719, 0.3695]], "relaxed_in": "r²SCAN+rVV10", "starting_structure": "a measured one from the Crystallography Open Database", "slab": {"atoms": 80, "thickness_A": 25.8, "surface_cell": {"a": 5.94, "b": 10.29, "gamma": 90.0}}}, "ground_state": {"method": "r²SCAN+rVV10", "program": "dft", "energy_above_hull_meV_per_atom": 0, "magnetic_order": "antiferromagnetic", "kind_of_order_is_decided_in_this_method": false}, "notes_on_the_results": {"notes": ["The remaining notes are on the crystal's structure and ground state.", "The crystal's relaxation began in space group Pc with 40 atoms in the primitive cell, and ended within 0.03 Å of the higher symmetry of space group P2_1/c.", "The magnetic order is undecided, since the lowest states are too close to rank with confidence.", "The gap depends on the order: in r²SCAN+rVV10 and on the same k-points, another state, with a net moment of 3.0 μB per formula unit, has a gap that is 0.08 eV narrower."]}, "run_times": {"this_property": ["The learned potential PET-OMat, first guess at the structure, which DFT may not use (40 atoms): 13 s on 4 vCPUs (AMD EPYC).", "The learned potential PET-OMat, screening and relaxations of candidate slabs, 2 runs: 5.1 min (at most 96 atoms, 6 faces) and 12 min (at most 200 atoms, 7 faces) on 16 vCPUs (AMD EPYC).", "r²SCAN+rVV10 relaxation in a fixed cell, 2 runs (6 k-points, spin-polarised, cell with vacuum): 42 s (40 atoms, 5 steps) and 59 s (80 atoms, 2 steps) on 16 vCPUs (AMD EPYC).", "r²SCAN+rVV10 single point, 4 runs (spin-polarised): from 26 s (40 atoms, 16 k-points) to 77 s (80 atoms, 8 k-points, cell with vacuum) on 16 vCPUs (AMD EPYC), summing to 2.8 min.", "r²SCAN+rVV10 single point with band energies, 2 runs (spin-polarised): 22 s (40 atoms, 12 k-points, bands at 1 k-point) and 3.6 min (80 atoms, 8 k-points, bands at 22 k-points, cell with vacuum) on 16 vCPUs (AMD EPYC).", "HSE06 single point with band energies (40 atoms, 12 k-points, bands at 4 k-points, spin-polarised): 3.1 min on 32 vCPUs (AMD EPYC).", "HSE06 single point (40 atoms, 6 k-points, spin-polarised, cell with vacuum): 2.8 min on 16 vCPUs (AMD EPYC).", "Together these used 9.3 vCPU-hours."]}}